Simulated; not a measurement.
{"formula": "MgAgIn2", "space_group": "R-3m", "property": "Bader charges", "method": {"name": "r²SCAN, with Bader's analysis of the density", "program": "our DFT code", "known_error": "In our tests on over 100 crystals, our DFT code's and VASP's mean charges of an element differed by 0.01 e in the median, and by about 0.3 e at most, in perchlorates, where our DFT code's match a calculation with all the electrons."}, "notes": ["A Bader charge is not an oxidation state: in a salt it's usually smaller, and in an alloy it also counts how the atoms share the space.", "Our own script averages the atoms' charges, and gives any maximum of the density on a bond between two like atoms of a non-metal or metalloid to those atoms.", "Electrons between the atoms, as in an electride, count as an atom's unless the density has a maximum there."], "caution": "The crystal's structure or ground state is in some doubt; see the notes after the results.", "values": {"mean_charges_e": {"Mg": 1.39, "Ag": -0.25, "In": -0.57}, "mean_basin_volumes_Å3": {"Mg": 8.6, "Ag": 20.9, "In": 29.2}}, "structure": {"cell": {"a": 3.311, "c": 27.754}, "sites": [["Mg", "3a", 0, 0, 0], ["Ag", "3b", 0, 0, 0.5], ["In", "6c", 0, 0, 0.2463]], "relaxed_in": "r²SCAN", "starting_structure": "a calculated one from the Alexandria database"}, "ground_state": {"method": "r²SCAN", "program": "our DFT code", "energy_above_hull_meV_per_atom": 67, "magnetic_order": "none"}, "notes_on_the_results": {"notes": ["The remaining notes are on the crystal's structure and ground state.", "Another structure of this formula, one from Alexandria in space group I4/mmm, lies 43 meV per atom below the crystal."]}, "run_times": {"this_property": ["Our DFT code, r²SCAN single point with Bader charges (4 atoms, 2,646 k-points): 30 s on 4 vCPUs (Intel Xeon)."]}}